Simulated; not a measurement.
{"formula": "CsZnBr3", "space_group": "C2/m", "property": "spin–orbit splittings at the band edges", "method": {"name": "r²SCAN with spin–orbit coupling", "program": "dft", "known_error": "In our tests on 11 semiconductors with no atom heavier than tellurium, r²SCAN's split-off energies were typically 5% under the measured ones (in Carrier and Wei, arXiv:cond-mat/0403409), while its gaps are usually too narrow, and its spin splittings have had only one test against measurement (Sakano et al., arXiv:1205.3005)."}, "notes": ["The bands, and so the gap, were made self-consistent with spin–orbit coupling, with no atom moved.", "The crystal has an inversion, which with time reversal keeps every level twofold, so no band's spins are split.", "The remaining notes are on the crystal's structure and ground state.", "The gap of a halide in r²SCAN+rVV10 is typically 25 to 35% too narrow, by our tests."], "caution": "Some of these results are doubtful; see the notes after them.", "values": {"r²SCAN_gap_without_the_coupling_eV": 4.33, "r²SCAN_gap_with_the_coupling_eV": 4.23, "valence_top_at": "Γ", "conduction_bottom_at": "Γ", "valence_spin_splitting_meV": 0, "valence_spin_splitting_coefficient_α_eV_Å": 0, "conduction_spin_splitting_meV": 0, "conduction_spin_splitting_coefficient_α_eV_Å": 0}, "structure": {"cell": {"a": 11.791, "b": 10.12, "c": 5.748, "beta": 90.12}, "sites": [["Cs", "4i", 0.1777, 0, 0.7397], ["Zn", "4g", 0, 0.3379, 0], ["Br", "4i", 0.3912, 0, 0.2294], ["Br", "8j", 0.1194, 0.2111, 0.2426]], "relaxed_in": "r²SCAN+rVV10", "starting_structure": "a calculated one from the Open Quantum Materials Database"}, "ground_state": {"method": "r²SCAN+rVV10", "program": "dft", "energy_above_hull_meV_per_atom": 0, "magnetic_order": "none"}, "notes_on_the_results": {"notes": ["Without the coupling, the valence edge at Γ has three levels within 260 meV. With it, the second pair of levels there lies 175 meV lower than the first, and the third 416 meV lower. The closest fit to one threefold level has a split-off energy of 278 meV. That doesn't count as a value, since without the coupling another level lies only 95 meV beyond them, and may be among those pairs.", "Without the coupling, the conduction edge isn't a threefold level that lies clear of the other bands, so it gets no split-off energy.", "The remaining notes are on the crystal's structure and ground state.", "Learned potentials relaxed some other structures of this formula and put them higher, and DFT didn't calculate them, so one may still be lower."]}, "run_times": {"this_property": ["r²SCAN single point, 2 runs (10 atoms): 6 s (30 k-points) and 20 s (120 k-points) on 4 vCPUs (Intel Xeon).", "r²SCAN single point with band energies (10 atoms, 30 k-points, bands at 71 k-points): 7 s on 16 vCPUs (AMD EPYC).", "r²SCAN single point with band energies (10 atoms, 30 k-points, bands at 5 k-points): 14 s on 4 vCPUs (Intel Xeon).", "r²SCAN+SOC single point with band energies (10 atoms, 30 k-points, with a search for the band edges over many further k-points): 7 s on 16 vCPUs (AMD EPYC).", "Together these used 6.4 vCPU-minutes."]}}